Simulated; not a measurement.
{"formula": "Mg5In3", "space_group": "Cmmm", "property": "relaxed structure and formation energy", "method": {"name": "r²SCAN", "program": "dft", "known_error": "On alloys and other crystals with few anions or none in our tests, it missed measured formation enthalpies by 0.05 eV per atom and volumes by 1.5% on average. Its competing phases and elements may have used any of our builds. Put on one zero, their energies agreed within 0.13 meV per atom in nine of ten, but about one magnetic run in fifty ended in another state."}, "notes": ["A learned potential took the relaxation's first steps, and DFT finished it. No distortion of lower symmetry was looked for, except any that an order of spins or orbitals brings, so the crystal may be unstable against one.", "The hull is built from a list of measured and predicted phases of these elements, in the same method. Most of those were relaxed by a learned potential and then loosely by DFT, which in a few left the potential's cell as it was.", "The states at the Fermi level are averaged over about 0.1 eV.", "A label such as Mg1 counts that element's sites, in the structure's order.", "The formation energy is relative to hcp Mg and tetragonal In."], "structure": {"cell": {"a": 8.743, "b": 9.122, "c": 4.517}, "sites": [["Mg", "2a", 0, 0, 0], ["Mg", "4e", 0.25, 0.25, 0], ["Mg", "4h", 0.2627, 0, 0.5], ["In", "2b", 0.5, 0, 0], ["In", "4j", 0, 0.231, 0.5]], "relaxed_in": "r²SCAN", "before_relaxation": {"source": "a calculated one from the Alexandria database", "space_group": "Cmmm", "cell": {"a": 8.815, "b": 9.29, "c": 4.506}, "sites": [["Mg", "2a", 0, 0, 0], ["Mg", "4e", 0.25, 0.25, 0], ["Mg", "4h", 0.2607, 0, 0.5], ["In", "2b", 0.5, 0, 0], ["In", "4j", 0, 0.2324, 0.5]]}}, "values": {"formation_energy_eV_per_atom": -0.126, "energy_above_hull_meV_per_atom": 5, "cohesive_energy_eV_per_atom": 2.09, "band_gap_eV": 0.0, "states_at_fermi_level_per_eV_per_atom": 0.37, "unenhanced_sommerfeld_coefficient_mJ_per_K2_per_mol_of_atoms": 0.88, "density_g_per_cm3": 4.3, "volume_Å3_per_atom": 22.52, "magnetic_order": "none", "dimensions_of_bonding": 3, "is_polar": false, "nearest_neighbours_Å": {"Mg–In": 3.07}, "neighbours": {"Mg1": "4 In at 3.09 Å and 8 Mg (4 at 3.16 and 4 at 3.22 Å) [cuboctahedron]", "Mg2": "6 In (4 at 3.15 and 2 at 3.16 Å) and 6 Mg (2 at 3.16 and 4 at 3.21 Å) [cuboctahedron]", "Mg3": "6 In (2 at 3.07, 2 at 3.12 and 2 at 3.21 Å) and 6 Mg (4 at 3.21 and 2 at 3.22 Å) [cuboctahedron]", "In1": "8 Mg (4 at 3.07 and 4 at 3.16 Å) and 4 In at 3.34 Å [cuboctahedron]", "In2": "10 Mg at 3.09 to 3.21 Å and 2 In at 3.34 Å [cuboctahedron]"}, "lowest_mixture_of_other_formulas": [{"formula": "Mg2In", "space_group": "P-62m", "share_of_atoms": 0.75, "formation_energy_eV_per_atom": -0.13, "structure_is_from": "the Materials Project"}, {"formula": "MgIn", "space_group": "P4/mmm", "share_of_atoms": 0.25, "formation_energy_eV_per_atom": -0.136, "structure_is_from": "the Materials Project"}], "energy_above_that_mixture_meV_per_atom": 5}, "notes_on_the_results": {"notes": ["Another structure of this formula, one from Alexandria in space group Fmmm, lies 5 meV per atom above the crystal, which counts as a tie, and has nearly the same volume.", "No moments survive from a start with parallel spins."]}, "run_times": {"relaxation_and_ground_state": ["The learned potential PET-MAD, first guess at the structure, which DFT may not use (8 atoms): 16 s on 4 vCPUs (AMD EPYC).", "r²SCAN single point, 4 runs (8 atoms): from 7 s (180 k-points, light settings) to 18 s (512 k-points) on 4 vCPUs (AMD EPYC), summing to 46 s.", "r²SCAN relaxation, 2 runs (8 atoms): 8 s (200 k-points, 6 steps) and 10 s (512 k-points, 4 steps) on 16 vCPUs (AMD EPYC).", "r²SCAN single point with band energies (8 atoms, 250 k-points, bands at 221 k-points): 7 s on 16 vCPUs (AMD EPYC).", "Together these used 11 vCPU-minutes."]}}